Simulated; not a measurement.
{"formula": "Ta2CrMn", "space_group": "Fm-3m", "property": "optical response and colour of a metal", "method": {"name": "r²SCAN", "program": "dft", "known_error": "In our tests on 21 metals, its reflectance near 633 nm missed the measured one by 4 percentage points in the median, but by 19 to 28 in copper, TiN and AuAl₂, and in an earlier test by 38 in VN."}, "notes": ["The spectrum is that of independent particles, without local fields or spin–orbit coupling. The free electrons' damping isn't calculated, but taken as 0.1 eV. The transitions between bands are smeared by 0.1 eV, and their lifetimes, which would smooth peaks and dips, are left out.", "A reflectance is a flat surface's at normal incidence, and the colour is that of its mirror reflection in daylight. They and ε are means over polarisations. The film is free-standing and has that mean ε, and the sunlight is AM1.5G. The sphere is far smaller than the wavelength, and a value for a range is a mean over photon energy.", "These are the figures of the magnetic order that is given, and can change much with that order. The plasma energy and colour can be far off if the moments are false.", "The lowest plasmon is taken as the first energy at which ε₁ rises through zero with an ε₂ under 2, or under 5 if that zero is sharp. The strongest peak of energy loss can lie far higher. Over 8 eV ε₁ often grazes zero, so the plasmon can be many eV wide, and another zero could have counted. Its energy hasn't been tested against measurement.", "The remaining notes are on the crystal's structure and ground state.", "r²SCAN puts the magnetic metals Cr, Fe and Co too low in energy beside many of their compounds, so one that has been made can seem unstable, most of all where that element is among its competing phases.", "r²SCAN can give a metal moments that are too large, or that the real one lacks, and can choose the wrong order."], "structure": {"cell": {"a": 6.134}, "sites": [["Ta", "8c", 0.25, 0.25, 0.25], ["Cr", "4a", 0, 0, 0], ["Mn", "4b", 0.5, 0.5, 0.5]], "relaxed_in": "r²SCAN", "starting_structure": "a calculated one from the Alexandria database"}, "values": {"unscreened_plasma_energy_of_free_electrons_eV": 5.49, "lowest_plasmon_eV": 22.9, "interband_onset_eV": null, "reflectance_percent": {"450 nm": 59, "550 nm": 54, "633 nm": 55, "650 nm": 54}, "permittivity_at_633_nm": {"ε1": 12, "ε2": 28}, "interband_ε2": {"0.5 eV": 42, "0.75 eV": 23, "1 eV": 18, "1.25 eV": 15, "1.5 eV": 20, "2 eV": 27, "3 eV": 27, "5 eV": 15}, "colour_CIELAB": {"L*": 79, "a*": 1, "b*": -3, "C*": 3}, "sunlight_absorbed_by_an_opaque_piece_percent": 43, "daylight_through_a_10_nm_film_percent": 15, "absorption_of_a_small_sphere_in_water_um2_per_um3": {"400 to 700 nm": 7.9, "700 to 1350 nm": 5.2}, "mean_interband_ε2_from_800_to_2500_nm": 21}, "ground_state": {"method": "r²SCAN", "program": "dft", "energy_above_hull_meV_per_atom": 49, "magnetic_order": "ferromagnetic"}, "notes_on_the_results": {"notes": ["The mean ε₁ first rises through zero at 1.16 eV, but with an ε₂ of 16 that is too damped to count as a plasmon. The lowest zero that is sharp, or has little loss, is the plasmon at 22.90 eV.", "Up to 8 eV, the mean ε₂ of the transitions between bands has a local peak of 31 at 2.6 eV. It is already over 1 at 0.3 eV, the lowest energy that is looked at, so no onset is given. A clear window, in which it stays under 1 just above the plasmon, is looked for only where the plasmon lies under 5 eV.", "Between 0.5 and 5 eV, a small sphere of it in water absorbs with its most prominent peak at 1.14 eV, where its cross-section for each volume is 7.6 μm² per μm³ and ε is −1.4 + 16i. By 5 eV that cross-section has risen further, to 35. The sphere's plasmon needs ε₁ near −3.5 and a small ε₂."]}, "run_times": {"this_property": ["r²SCAN single point with independent-particle optics (4 atoms, 16×16×16 k-mesh, 67 bands, k·p interpolation between the k-points, spin-polarised): 3.8 min on 4 vCPUs (Intel Xeon)."]}}